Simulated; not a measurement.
{"formula": "MgAuIn", "space_group": "P-62m", "property": "electric field gradients and quadrupole couplings", "method": {"name": "r²SCAN", "program": "dft", "known_error": "These runs use's own PAW data, which differ from the ground state's."}, "notes": ["The gradients are for atoms at rest. Vzz is the tensor's principal value of largest size. A coupling is the size of eQVzz/h, for the isotope's tabulated quadrupole moment Q (Stone, IAEA, INDC(NDS)-0833, 2021). A site's number counts its element's sites in the structure's order.", "Spin–orbit coupling is left out, which can move the gradients at and beside Au and In. In our tests it moved some heavy elements' by next to nothing, and Bi's in Bi₂Se₃ by over half."], "caution": "Some of these results are doubtful; see the notes after them.", "structure": {"cell": {"a": 7.533, "c": 3.739}, "sites": [["Mg", "3f", 0.2698, 0, 0], ["Au", "1b", 0, 0, 0.5], ["Au", "2c", "1/3", "2/3", 0], ["In", "3g", 0.6123, 0, 0.5]], "relaxed_in": "r²SCAN", "starting_structure": "a calculated one from the Alexandria database"}, "values": {"sites": {"Mg": {"Vzz_1e21_V_per_m2": -0.94, "asymmetry": 0.63, "isotope": "25Mg", "quadrupole_coupling_size_MHz": 4.51, "highest_NQR_line_MHz": 1.27}, "Au1": {"Vzz_1e21_V_per_m2": 14.9, "asymmetry": 0.0, "Vzz_axis": "along c", "isotope": "197Au", "quadrupole_coupling_size_MHz": 197, "highest_NQR_line_MHz": 98.5}, "Au2": {"Vzz_1e21_V_per_m2": 8.54, "asymmetry": 0.0, "Vzz_axis": "along c", "isotope": "197Au", "quadrupole_coupling_size_MHz": 113, "highest_NQR_line_MHz": 56.5}, "In": {"Vzz_1e21_V_per_m2": -5.28, "asymmetry": 0.52, "isotope": "115In", "quadrupole_coupling_size_MHz": 98.6, "highest_NQR_line_MHz": 16.1}}}, "ground_state": {"method": "r²SCAN", "program": "dft", "energy_above_hull_meV_per_atom": 69, "magnetic_order": "none"}, "notes_on_the_results": {"notes": ["By Löwdin's projections in the DFT code, Au1's d orbitals hold 9.75 electrons, and dxy + dx²−y² − (dxz + dyz)/2 − dz² is −0.03, with z along the axis of Vzz; Au2's d orbitals hold 9.69 electrons, and dxy + dx²−y² − (dxz + dyz)/2 − dz² is 0.00, with z along the axis of Vzz. These counts move charge from anions to cations, so they compare only between sites with like neighbours, and to about 0.03 electron. A positive imbalance makes Vzz more positive, but uneven p orbitals, which aren't counted, often outweigh it.", "The gradient at Au1 and Au2 is less sure than the known error says. Those of linear gold(I) were 11 to 38% too small, and those of square-planar gold(III) up to 1.9 mm/s off, most of all where the measured one is near zero.", "At Mg and In, a coarser mesh of k-points may change the gradient by up to a quarter, or by 0.04 × 10²¹ V/m² where it is small.", "The remaining notes are on the crystal's structure and ground state.", "The crystal lies 69 meV per atom above another structure of this formula, one from Alexandria in space group F-43m."]}, "run_times": {"this_property": ["r²SCAN single point with electric field gradients (9 atoms, 2,662 k-points): 58 s on 4 vCPUs (Intel Xeon).", "r²SCAN single point with electric field gradients on a coarser k-mesh as a check (9 atoms, 1,377 k-points): 80 s on 4 vCPUs (Intel Xeon).", "r²SCAN single point (9 atoms, 637 k-points): 48 s on 4 vCPUs (Intel Xeon).", "Together these used 12 vCPU-minutes."]}}